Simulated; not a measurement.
{"formula": "Li2BeSiTe4", "space_group": "I-4", "property": "lattice thermal conductivity", "of": {"temperature_K": 600}, "method": {"name": "the phonons' Boltzmann equation with three-phonon, four-phonon and isotope scattering, and wave-like tunnelling between branches, on forces from r²SCAN+rVV10", "program": "The DFT code, phono3py 4.13 and FourPhonon 1.3, with our own scripts for the force constants", "known_error": "In our test of r²SCAN near 300 K on 7 crystals with such strongly damped phonons, it was typically a factor of 1.4 from the measured value, and mostly too low."}, "notes": ["The crystal is taken as perfectly ordered, and any mixing of its elements on one kind of site, as in a solid solution, would usually lower the conductivity, and greatly if their masses differ widely.", "The conductivity is a mean over directions, for the perfect lattice as it is at 0 K, whether or not that survives to this temperature.", "The force constants were fitted to the forces in 178 randomly displaced supercells, with Born charges found by perturbation theory with r²SCAN.", "The strongest bonds set the cubic forces' share, which says little of a loosely held atom.", "The carriers' medians are weighted by the heat that each mode carries, and that of the free path needn't be the product of the other two. These medians follow whichever modes still carry the heat, so more scattering can raise them.", "Branches are counted from the lowest at each wavevector.", "The phonons' mesh has 1,210 wavevectors, and a listed mode's share of the heat is that of all its equivalent wavevectors together. The modes nearest Γ also stand for the longer waves that the mesh misses, so their shares, and those of the lowest frequencies, depend on the mesh. The four-phonon rates are sampled at random, so the lifetime and share of a mode that is scattered mostly that way can be far off.", "Tunnelling between branches is in the conductivity, and is left out of the shares of the heat and of the medians.", "Wavevectors q are in the reciprocal axes of the conventional cell.", "The values leave out spin–orbit coupling.", "The remaining notes are on the crystal's structure and ground state.", "The gap in r²SCAN+rVV10 is typically 20 to 30% too narrow, by our tests.", "With spin–orbit coupling a gap in r²SCAN+rVV10 is usually too narrow, so it needn't be nearer the real one than the gap without."], "caution": "Some of these results are doubtful; see the notes after them.", "values": {"conductivity_W_per_m_K": 2.7, "conductivity_by_axis_W_per_m_K": {"a": 2.4, "b": 2.4, "c": 3.1}, "isotopically_pure_conductivity_W_per_m_K": 2.7, "conductivity_in_100_nm_grains_W_per_m_K": 1.8, "conductivity_by_axis_within_one_100_nm_grain_W_per_m_K": {"a": 1.7, "b": 1.7, "c": 2.0}, "frequency_below_which_heat_is_carried_in_100_nm_grains_cm-1": {"50%": 41, "90%": 91}, "percent_of_heat_by_the_lowest_three_branches_in_100_nm_grains": 63, "lattice_thermal_diffusivity_mm2_per_s": 1.8, "isochoric_heat_capacity_MJ_per_m3_K": 1.48, "heat_carriers": {"median_free_path_nm": 36, "median_speed_km_per_s": 1.7, "median_lifetime_ps": 18, "percent_of_heat_capacity_that_carries_half_the_heat": 1.3}, "frequency_below_which_heat_is_carried_cm-1": {"50%": 33, "90%": 86}, "percent_of_heat_by_frequency_cm-1": {"0 to 10": 2, "10 to 20": 24, "20 to 30": 19, "30 to 40": 18, "40 to 50": 9, "50 to 60": 4, "60 to 70": 6, "70 to 80": 5, "80 to 90": 7, "90 to 100": 4, "over 100": 4}, "percent_of_heat_by_branch": {"1": 28, "2": 28, "3": 17, "4": 4, "5": 5, "6": 4, "7 to 24": 15}, "modes_that_carry_the_most_heat": [{"branch": 3, "at": "q = (1/11, 0, 1/5)", "equivalent_wavevectors": 8, "frequency_cm-1": 29, "speed_km_per_s": 3.6, "lifetime_ps": 32, "percent_of_heat": 3.5}, {"branch": 2, "at": "q = (1/11, 0, 0)", "equivalent_wavevectors": 4, "frequency_cm-1": 11, "speed_km_per_s": 2.3, "lifetime_ps": 150, "percent_of_heat": 3.2}, {"branch": 2, "at": "q = (1/11, 0, 1/5)", "equivalent_wavevectors": 8, "frequency_cm-1": 17, "speed_km_per_s": 2.2, "lifetime_ps": 63, "percent_of_heat": 2.5}, {"branch": 3, "at": "q = (1/11, 0, 0)", "equivalent_wavevectors": 4, "frequency_cm-1": 17, "speed_km_per_s": 3.4, "lifetime_ps": 47, "percent_of_heat": 2.2}, {"branch": 1, "at": "q = (1/11, 0, 1/5)", "equivalent_wavevectors": 8, "frequency_cm-1": 11, "speed_km_per_s": 1.6, "lifetime_ps": 100, "percent_of_heat": 2.0}, {"branch": 2, "at": "q = (1/11, 1/11, 1/5)", "equivalent_wavevectors": 8, "frequency_cm-1": 19, "speed_km_per_s": 2.0, "lifetime_ps": 64, "percent_of_heat": 1.9}, {"branch": 1, "at": "q = (1/11, 0, 0)", "equivalent_wavevectors": 4, "frequency_cm-1": 8, "speed_km_per_s": 1.7, "lifetime_ps": 140, "percent_of_heat": 1.7}, {"branch": 2, "at": "q = (1/11, 1/11, 0)", "equivalent_wavevectors": 4, "frequency_cm-1": 17, "speed_km_per_s": 2.4, "lifetime_ps": 77, "percent_of_heat": 1.5}], "heat_capacity_weighted_anharmonic_linewidth_percent_of_frequency": 5.7, "that_linewidth_without_four_phonon_scattering_percent": 1.9, "cubic_forces_at_classical_thermal_displacements_percent_of_harmonic": 29, "four_phonon_percent_of_heat_carrying_phonons_scattering": 21, "tunnelling_percent_of_conductivity": 4}, "structure": {"cell": {"a": 6.278, "c": 10.99}, "sites": [["Li", "2a", 0, 0, 0], ["Li", "2c", 0, 0.5, 0.25], ["Be", "2b", 0, 0, 0.5], ["Si", "2d", 0, 0.5, 0.75], ["Te", "8g", 0.2149, 0.2483, 0.6195]], "relaxed_in": "r²SCAN+rVV10", "starting_structure": "a calculated one from the Alexandria database"}, "ground_state": {"method": "r²SCAN+rVV10", "program": "dft", "energy_above_hull_meV_per_atom": 7, "magnetic_order": "none"}, "notes_on_the_results": {"notes": ["The conductivity would be 28% higher without four-phonon scattering, and unchanged in the relaxation-time approximation.", "Our own correction for the longest sound waves, which phono3py's mesh samples poorly, gives 10% of the conductivity.", "The grains' walls are taken to scatter every phonon. The conductivity in grains includes 0.11 W/(m K) of tunnelling, which was calculated again with the walls' scattering added to the modes' widths. The values by axis within one grain include tunnelling.", "Tunnelling isn't calculated again for the mean values without four-phonon scattering and with one isotope of each element, but is held at 0.11 W/(m K).", "By the fitted force constants, the lowest optical mode at Γ is 54 cm⁻¹, with 95% of its kinetic energy on Te; and the lowest mode of the waves that double the cell, at q = (1/2, 0, 1/2), is 33 cm⁻¹, with 92% of its kinetic energy on Te. Under 40 cm⁻¹ the fit can be off by tens of cm⁻¹, and can hide a weak instability. A mode can be low because its atoms are heavy, so these shares needn't show which atom is held most loosely.", "At 600 K its phonons are strongly damped. Heat then also shifts their frequencies, which is left out, and can change the value by a third or more.", "A separate calculation of its harmonic spectrum, by frozen waves, found no imaginary mode at its own wavevectors."]}, "run_times": {"this_property": ["Drawing of randomly displaced supercells: 1 s on 4 vCPUs (AMD EPYC).", "r²SCAN+rVV10 single point, 162 runs: from 4 s (32 atoms, 2×2×2 k-mesh) to 28 s (40 atoms, 12 k-points) on 16 vCPUs, summing to 30 min.", "r²SCAN+rVV10 single point, 20 runs (24 atoms, 9 k-points): 19 to 29 s each on 4 vCPUs (Intel Xeon), summing to 7.9 min.", "r²SCAN DFPT permittivity and Born charges with their ground state (8 atoms, 75 k-points, further k-points of its own for the field's response): 25 s on 16 vCPUs (Intel Xeon).", "phono3py and FourPhonon, phonon Boltzmann transport with three-phonon scattering and randomly sampled four-phonon processes, after a fit of force constants to given forces (8 atoms, 1,210 three-phonon q-points): 2.7 min on 16 vCPUs (AMD EPYC).", "Together these used 9.2 vCPU-hours."]}}